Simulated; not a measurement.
{"formula": "CoB2O4", "space_group": "C2/c", "property": "Bader charges", "method": {"name": "r²SCAN+U (U = 2.3 eV on Co), with Bader's analysis of the density", "program": "our DFT code", "known_error": "In our tests on over 100 crystals, our DFT code's and VASP's mean charges of an element differed by 0.01 e in the median, and by about 0.3 e at most, in perchlorates, where our DFT code's match a calculation with all the electrons."}, "notes": ["Sites are numbered by element in the order of the structure's list, and are given only where an element's atoms differ by 0.05 e or more.", "A Bader charge is not an oxidation state: in a salt it's usually smaller, and in an alloy it also counts how the atoms share the space.", "Our own script averages the atoms' charges, and gives any maximum of the density on a bond between two like atoms of a non-metal or metalloid to those atoms.", "The remaining notes are on the crystal's structure and ground state.", "In our tests on oxides, the gap in r²SCAN with a U missed measured ones by 0.5 eV on average, and was about as often too wide as too narrow.", "r²SCAN+U can choose the wrong magnetic order, or give one to a crystal that really has none."], "values": {"mean_charges_e": {"Co": 1.45, "B": 2.43, "O": -1.58}, "charges_of_unlike_sites_e": {"O1": -1.6, "O2": -1.55}, "mean_basin_volumes_Å3": {"Co": 9.0, "B": 1.2, "O": 11.0}}, "structure": {"cell": {"a": 9.354, "b": 5.616, "c": 4.429, "beta": 108.42}, "sites": [["Co", "4e", 0, 0.1568, 0.25], ["B", "8f", 0.1865, 0.3922, 0.875], ["O", "8f", 0.139, 0.4131, 0.533], ["O", "8f", 0.1448, 0.1527, 0.9781]], "relaxed_in": "r²SCAN+U (U = 2.3 eV on Co)", "starting_structure": "a calculated one from the Materials Project"}, "ground_state": {"method": "r²SCAN+U", "program": "our DFT code", "energy_above_hull_meV_per_atom": 47, "magnetic_order": "antiferromagnetic"}, "run_times": {"this_property": ["Our DFT code, r²SCAN+U single point with Bader charges (28 atoms, 216 k-points, spin-polarised): 92 s on 16 vCPUs (AMD EPYC)."]}}